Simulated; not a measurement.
{"film": "amorphous In–Ga–Zn oxide (In:Ga:Zn = 2:1:2)", "defect": "an oxygen vacancy", "method": "Plane-wave PAW DFT in VASP 6.6.1, with the potentials In_d, Ga_d_GW, Zn, O and H, at 450 eV, in a periodic amorphous cell of about 72 metal atoms, made self-consistent at the one k-point (¼, ¼, ¼). Each run begins with a rough one in PBEsol, which in a charged cell gives a BRMIX warning, as it starts from neutral atoms. Every run is a single point at a structure that r²SCAN relaxed in our DFT code, in a cell that a learned potential had quenched. A defect's structure is a minimum from a search about one site. It needn't be the lowest there, nor its charge the stable one. The cell has one defect for about 100 O, and a uniform background cancels any charge. Its O are matched to the perfect film's by the least movement, which also names any vacant site, and a distance from the defect is from the nearest of that site and its H. r²SCAN and LAK are meta-GGAs, and HSE06 is a screened hybrid. A hyperfine coupling, as ESR or ENDOR sees it, is between the cell's one unpaired electron and a nucleus, with the atoms at rest, scalar relativity and no spin–orbit coupling. It has an isotropic (Fermi contact) part and a dipolar one, and its principal values include both. The core's polarisation is included for O, and left out for the metals. The nuclear g-factors are 5.586 for ¹H, −0.758 for ¹⁷O, 1.231 for ¹¹⁵In, 1.344 for ⁶⁹Ga and 0.350 for ⁶⁷Zn, from PySCF's table. An atom's spin is that within its own sphere, so the atoms' spins add up to less than one, and H's small sphere holds only about 37% of a neutral H atom's. The spread is the share of the atoms over which the spin lies, by the participation ratio of their spins' sizes. The pattern's standard deviation is that in field of all the ESR lines together, resolved splittings included, from the couplings of all the cell's In, Ga and H, taken as those isotopes, over all directions, at a g of 2 and in a much greater field. It isn't one line's width, and where one nucleus gives most of it, ESR may see separate lines. In, Ga and Zn count as bonded to O within 2.65, 2.35 and 2.5 Å, and to H within 2.45, 2.2 and 2.25, and H to O within 1.3.", "film's_making": "The film is modelled by 7 cubic, periodic and stoichiometric cells of 161 atoms, with no surface and no hydrogen of their own. A learned potential cooled each from a melt, at 10 K/ps from 1,900 to 700 K, at no pressure. 1 more of this film's cells was dropped for beginning to crystallise. r²SCAN relaxed the cells to zero pressure, though a cube keeps a shear stress of about 1 GPa, and aged them: it put a vacancy (neutral, and +2) or a proton at each O, or a hydride beside each metal atom, relaxed, undid that and relaxed again, and kept any form that was over 0.04 eV lower with no O–O or metal–metal bond. A wider search can still find lower ones. A sputtered or ALD film isn't made so, and its structure may differ.", "known_errors": "Such a form is almost never the stable one, and many sites have none. Of about 2,100, 99% lay over the mean of the two neighbouring charges in HSE06, and a neutral H atom by 1.7 to 3.2 eV. In eight small radicals in r²SCAN, each element's largest principal values were on average within 3% of those of PySCF with all electrons. In another, whose spin lies in a p orbital of O, r²SCAN's isotropic part there was 50% too large, and HSE06's 4%. At a Zn with spin in its d shell, the core's term that is left out can exceed the isotropic coupling. In six defects' cells in r²SCAN, four k-points moved the largest isotropic coupling by at most 3%, though in three the gap closed, so a larger cell, which wasn't tried, might not hold the electron so. LAK's and HSE06's values are at r²SCAN's structure, and would differ at their own. No second code has repeated a film.", "lab_check": "Against the largest principal values at ten nuclei, of interstitial Zn in ZnSe, H in CaF₂, muonium in MgO and the radicals ZnH, GaO and InO, HSE06's median miss was 5%, with eight within 30%, which passes our bars of 15% and three quarters. r²SCAN's was 5%, and LAK's 6%. But the only Ga and In among them, in GaO and InO, were 46 and 68% too small in HSE06, 30 and 44% in r²SCAN, and 10 and 12% in LAK. We found no measured coupling of a vacancy, or in a film.", "series": "Hyperfine couplings: oxygen vacancies in amorphous In–Ga–Zn oxide (In:Ga:Zn = 2:1:2)", "cell": {"name": "cell 7, site 159, from a later search", "atoms_with_no_defect": "In28 Ga14 Zn28 O91", "side_Å": 12.69, "film's_density_g/cm³": 6.03}, "charge": "+1", "metals_about_the_vacant_site_in_the_perfect_film": "In2GaZn", "atoms_within_4_Å_of_the_defect_or_described_below,_by_their_numbers_in_this_cell,_xyz_in_Å": "the vacant site: 0.00 0.00 0.00; Ga 34: -1.16 -0.83 1.10; Zn 69: 0.14 -0.68 -1.76; O 108: 0.41 1.91 1.82; In 14: 0.82 2.54 -0.14; In 1: 1.83 0.14 2.00; O 86: 0.04 -0.95 2.56; O 111: 2.50 1.20 0.32; O 98: -2.56 0.37 1.26; O 101: 2.03 -0.48 -2.05; O 109: -1.73 -2.47 0.50; Zn 63: -1.53 2.10 2.00; O 140: -0.06 -2.60 -2.01; O 78: -1.84 2.75 0.04; O 131: 0.15 2.59 -2.07; O 74: 3.02 -1.34 1.23; O 126: -0.39 0.19 -3.60; In 4: 3.55 -0.45 -0.67; O 95: 0.81 -3.59 1.34; In 20: -0.31 -3.95 -0.37; In 2: -0.06 0.27 4.48; In 0: -1.45 -0.85 -5.15", "electrons": "one more than O²⁻, OH⁻, H⁻ and H₂ need", "spin's_spread": {"r²SCAN": 0.057, "LAK": 0.058, "HSE06": 0.048}, "atom_with_the_most_spin_in_its_sphere": {"r²SCAN": "Ga 34", "LAK": "Ga 34", "HSE06": "Ga 34"}, "nuclei,_which_are_any_H_and_the_atoms_with_the_most_spin_or_contact_density": [{"nucleus": "⁶⁹Ga of atom 34", "neighbours": "O at 1.84, 1.85 and 1.89 Å; nearest metal Zn at 3.09 Å", "from_the_defect_Å": 1.8, "in_the_perfect_film": "O at 1.85, 1.85, 1.87 and 1.92 Å; nearest metal Zn at 3.05 Å", "moved_from_there_Å": 0.08, "spin_in_s,_p_and_d": {"r²SCAN": "0.049 0.065 0.012", "LAK": "0.048 0.062 0.011", "HSE06": "0.052 0.069 0.014"}, "isotropic_coupling_MHz": {"r²SCAN": 932, "LAK": 920, "HSE06": 964}, "principal_values_MHz": {"r²SCAN": [884, 885, 1026], "LAK": [869, 869, 1021], "HSE06": [914, 915, 1063]}}, {"nucleus": "⁶⁷Zn of atom 69", "neighbours": "O at 1.93, 1.94 and 2.11 Å; nearest metal In at 3.00 Å", "from_the_defect_Å": 1.89, "in_the_perfect_film": "O at 1.90, 1.94, 1.95 and 2.17 Å; nearest metal In at 2.99 Å", "moved_from_there_Å": 0.16, "spin_in_s,_p_and_d": {"r²SCAN": "0.048 0.045 0.003", "LAK": "0.048 0.046 0.004", "HSE06": "0.049 0.045 0.003"}, "isotropic_coupling_MHz": {"r²SCAN": 217, "LAK": 209, "HSE06": 212}, "principal_values_MHz": {"r²SCAN": [208, 209, 232], "LAK": [199, 200, 226], "HSE06": [204, 204, 228]}}, {"nucleus": "¹⁷O of atom 109", "neighbours_(and_how_many_O_each_metal_has)": "Ga at 1.84 Å (3 O), In at 2.12 Å (4 O), In at 2.23 Å (6 O)", "from_the_defect_Å": 3.05, "in_the_perfect_film": "Ga at 1.85 Å (4 O), In at 2.10 Å (4 O), In at 2.25 Å (6 O)", "moved_from_there_Å": 0.04, "spin_in_s,_p_and_d": {"r²SCAN": "0.005 0.056 0.000", "LAK": "0.005 0.060 0.000", "HSE06": "0.005 0.054 0.000"}, "isotropic_coupling_MHz": {"r²SCAN": -40.1, "LAK": -41.7, "HSE06": -40.6}, "principal_values_MHz": {"r²SCAN": [-28.5, -28.9, -63.1], "LAK": [-30.1, -30.8, -64.4], "HSE06": [-29.2, -29.4, -63.1]}}, {"nucleus": "¹⁷O of atom 98", "neighbours_(and_how_many_O_each_metal_has)": "Ga at 1.85 Å (3 O), Zn at 2.13 Å (5 O), Zn at 2.14 Å (5 O), In at 2.26 Å (5 O)", "from_the_defect_Å": 2.87, "in_the_perfect_film": "Ga at 1.87 Å (4 O), Zn at 2.07 Å (4 O), Zn at 2.13 Å (5 O), In at 2.22 Å (5 O)", "moved_from_there_Å": 0.15, "spin_in_s,_p_and_d": {"r²SCAN": "0.004 0.043 0.000", "LAK": "0.004 0.048 0.000", "HSE06": "0.004 0.040 0.000"}, "isotropic_coupling_MHz": {"r²SCAN": -30.9, "LAK": -32.0, "HSE06": -31.8}, "principal_values_MHz": {"r²SCAN": [-22.1, -22.4, -48.3], "LAK": [-22.8, -23.5, -49.6], "HSE06": [-23.4, -23.5, -48.4]}}, {"nucleus": "¹¹⁵In of atom 2", "neighbours": "O at 2.13, 2.17, 2.18, 2.18, 2.28 and 2.47 Å; nearest metal In at 3.09 Å", "from_the_defect_Å": 4.49, "in_the_perfect_film": "O at 2.15, 2.18, 2.19, 2.20, 2.22 and 2.41 Å; nearest metal In at 3.09 Å", "moved_from_there_Å": 0.04, "spin_in_s,_p_and_d": {"r²SCAN": "0.002 0.001 0.001", "LAK": "0.002 0.001 0.001", "HSE06": "0.002 0.001 0.001"}, "isotropic_coupling_MHz": {"r²SCAN": 72.2, "LAK": 55.5, "HSE06": 65.8}, "principal_values_MHz": {"r²SCAN": [70.6, 70.8, 75.1], "LAK": [54.0, 54.1, 58.5], "HSE06": [64.2, 64.3, 68.9]}}, {"nucleus": "¹¹⁵In of atom 0", "neighbours": "O at 2.07, 2.09, 2.14, 2.25 and 2.29 Å; nearest metal Ga at 3.02 Å", "from_the_defect_Å": 5.42, "in_the_perfect_film": "O at 2.08, 2.08, 2.13, 2.27 and 2.27 Å; nearest metal Ga at 3.04 Å", "moved_from_there_Å": 0.03, "spin_in_s,_p_and_d": {"r²SCAN": "0.001 0.000 0.000", "LAK": "0.001 0.000 0.000", "HSE06": "0.001 0.000 0.000"}, "isotropic_coupling_MHz": {"r²SCAN": 38.5, "LAK": 28.3, "HSE06": 33.1}, "principal_values_MHz": {"r²SCAN": [37.8, 38.4, 39.3], "LAK": [27.7, 28.2, 29.1], "HSE06": [32.5, 33.0, 34.0]}}], "ESR_pattern's_standard_deviation_mT": {"whole": {"r²SCAN": 38.9, "LAK": 37.8, "HSE06": 39.8}, "without_the_nucleus_that_adds_most": {"r²SCAN": 10.8, "LAK": 8.6, "HSE06": 9.7}}, "run_times": ["r²SCAN single point with spin, and hyperfine couplings, in VASP (160 atoms): 2,524 s on 16 vCPUs (AMD EPYC).", "LAK single point with spin, and hyperfine couplings, in VASP (160 atoms): 2,479 s on 16 vCPUs (AMD EPYC).", "HSE06 single point with spin, and hyperfine couplings, in VASP (160 atoms): 2,691 s on 32 vCPUs (Intel Xeon)."]}